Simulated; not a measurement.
{"formula": "K3MnCrO8", "space_group": "R3m", "property": "surface energy and band edges", "of": {"face": "(1 1 -2 0)", "termination": "2 O, with K3MnCrO4 at 1.32 Å beneath it as cut"}, "method": {"name": "r²SCAN on a slab, with HSE06 for the band edges that are marked so", "program": "dft", "known_error": "In our tests on ten faces, ionisation energies were on average 0.4 eV off in HSE06 and 0.8 in r²SCAN, and up to 1.1 and 1.7 too low (MgO), and seven faces' affinities 0.3 and 0.4 eV off on average, and up to 0.9 and 1.2; the surface energy is untested."}, "notes": ["The band edges are the crystal's own, and leave out the face's states in the gap.", "The cut breaks 28.4 K–O (2.68 to 3.33 Å) bonds per nm², for the two new faces together.", "The slab is bare and stoichiometric. A learned potential (PET-OMat) chose its cut and starting positions, from which r²SCAN relaxed it, with its middle held. A reconstruction may have been missed."], "values": {"surface_energy_J_per_m2": 0.3, "ionisation_energy_eV": 6.8, "electron_affinity_eV": 5.73, "ionisation_energy_hse06_eV": 7.5, "electron_affinity_hse06_eV": 5.45, "gap_at_face_eV": 0.7, "filled_surface_states_above_valence_top_eV": 0.37, "tensile_surface_stress_averaged_over_directions_N_per_m": -0.1, "outer_atoms_move_out_from_slab_middle_A": {"O": {"least": -0.1, "greatest": 0.02}}}, "structure": {"cell": {"a": 5.755, "c": 21.16}, "sites": [["K", "3a", 0, 0, 0], ["K", "3a", 0, 0, 0.1935], ["K", "3a", 0, 0, 0.4054], ["Mn", "3a", 0, 0, 0.6066], ["Cr", "3a", 0, 0, 0.7921], ["O", "3a", 0, 0, 0.5316], ["O", "3a", 0, 0, 0.8696], ["O", "9b", 0.1547, 0.8453, 0.7653], ["O", "9b", 0.1821, 0.8179, 0.2984]], "relaxed_in": "r²SCAN", "starting_structure": "a calculated one from the Materials Project", "slab": {"atoms": 78, "thickness_A": 17.3, "surface_cell": {"a": 7.8, "b": 9.69, "gamma": 68.5}}}, "ground_state": {"method": "r²SCAN", "program": "dft", "energy_above_hull_meV_per_atom": 8, "magnetic_order": "none"}, "notes_on_the_results": {"notes": ["The remaining notes are on the crystal's structure and ground state.", "At its size, the gap in r²SCAN is typically 20 to 40% too narrow, by our tests, and can be under half the real one."]}, "run_times": {"this_property": ["The learned potential PET-OMat, first guess at the structure, which DFT may not use (13 atoms): 10 s on 4 vCPUs (AMD EPYC).", "The learned potential PET-OMat, screening and relaxations of candidate slabs, 6 runs (at most 128 atoms): from 2.4 min (1 face) to 5.9 min (12 faces) on 16 vCPUs (Intel Xeon), summing to 23 min.", "r²SCAN single point, 9 runs: from 11 s (13 atoms, 4×4×4 k-mesh) to 48 s (39 atoms, 16 k-points, cell with vacuum) on 4 vCPUs (Intel Xeon), summing to 4.1 min.", "r²SCAN single point, 23 runs: from 15 s (52 atoms, 6 k-points, cell with vacuum) to 10 min (130 atoms, 35 k-points, cell with vacuum) on 16 vCPUs, summing to 45 min.", "r²SCAN relaxation in a fixed cell, 2 runs (cell with vacuum): 47 s (52 atoms, 6 k-points, 7 steps) and 52 s (78 atoms, 9 k-points, 6 steps) on 16 vCPUs (Intel Xeon).", "r²SCAN single point with band energies (78 atoms, 12 k-points, bands at 17 k-points, cell with vacuum): 98 s on 16 vCPUs (Intel Xeon).", "r²SCAN single point with band energies, 2 runs (13 atoms, bands at 1 k-point): 9 s (49 k-points) and 13 s (108 k-points) on 4 vCPUs (Intel Xeon).", "HSE06 single point with band energies (13 atoms, 108 k-points, bands at 2 k-points): 49 s on 16 vCPUs (Intel Xeon).", "HSE06 single point (52 atoms, 6 k-points, cell with vacuum): 97 s on 16 vCPUs (Intel Xeon).", "Together these used 20 vCPU-hours.", "These runs were for 10 cuts of its faces together."]}}